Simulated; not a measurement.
{"formula": "AlPSe2S2", "space_group": "P222", "property": "Seebeck coefficient against doping and temperature", "of": {"carriers": "electrons"}, "method": {"name": "Boltzmann equation at a constant relaxation time, on r²SCAN's bands with spin–orbit coupling and without rVV10", "program": "The DFT code and BoltzTraP2 26.3.1", "known_error": "In our only tests with gaps over 1 eV in r²SCAN, on three oxides and TiCoSb, whose gaps reach 2.2 eV, it fell short of all 14 measured coefficients, typically by a third. Our checks add no k-points between the lines that a note describes, so a value can occasionally be off by several times what they show, above all where many bands cross near an edge, as in a supercell."}, "notes": ["Each mass is that of one parabolic band with as many electrons and the same conductivity or Seebeck coefficient.", "The values without an axis are for grains of all orientations side by side.", "While one sign of carrier conducts, the coefficient depends on how the relaxation time changes with energy, and not on its length. The second set of values has scattering in proportion to the density of states, which in doped crystals missed measurements by more, nearly always falling short, and sometimes had the wrong sign.", "The highest power factor is sought among the dopings of 10¹⁷ to 10²¹ per cm³ that give the coefficient the carriers' own sign, and leave the Fermi level within 0.5 eV of the gap.", "Doping only moves the Fermi level in the static crystal's bands, which is crude at 10²¹ per cm³. Phonon drag and polarons are left out, and whether the crystal can be so doped or so heated isn't calculated.", "The remaining notes are on the crystal's structure and ground state.", "The gap in r²SCAN+rVV10 is typically 20 to 30% too narrow, by our tests."], "caution": "The crystal's structure or ground state is in some doubt; see the notes after the results.", "values": {"net_doping_per_cm3": [1e+18, 1e+19, 1e+20, 1e+21], "seebeck_coefficient_microvolt_per_K": {"300 K": [-549, -353, -178, -62], "600 K": [-660, -462, -270, -100], "900 K": [-707, -508, -312, -122]}, "seebeck_coefficient_with_scattering_by_density_of_states_microvolt_per_K": {"300 K": [-471, -275, -103, -30], "600 K": [-583, -386, -198, -56], "900 K": [-646, -448, -254, -86]}, "seebeck_coefficient_by_axis_microvolt_per_K": {"a": {"300 K": [-544, -348, -174, -62], "600 K": [-656, -458, -266, -98], "900 K": [-702, -504, -308, -118]}, "b": {"300 K": [-567, -371, -192, -56], "600 K": [-666, -468, -273, -98], "900 K": [-708, -510, -312, -121]}, "c": {"300 K": [-509, -313, -137, -94], "600 K": [-652, -455, -270, -127], "900 K": [-721, -523, -329, -149]}}, "conductivity_over_relaxation_time_1e18_per_ohm_m_s": {"300 K": [0.018, 0.18, 1.6, 12], "600 K": [0.014, 0.14, 1.4, 11], "900 K": [0.012, 0.12, 1.1, 9.4]}, "conductivity_over_relaxation_time_by_axis_1e18_per_ohm_m_s": {"a": {"300 K": [0.027, 0.26, 2.3, 17], "600 K": [0.02, 0.2, 1.9, 15], "900 K": [0.016, 0.16, 1.5, 13]}, "b": {"300 K": [0.022, 0.22, 2.1, 17], "600 K": [0.019, 0.19, 1.8, 15], "900 K": [0.015, 0.15, 1.5, 13]}, "c": {"300 K": [0.0066, 0.064, 0.48, 3.3], "600 K": [0.004, 0.04, 0.37, 3.2], "900 K": [0.0034, 0.034, 0.33, 3.0]}}, "undoped_seebeck_coefficient_microvolt_per_K": {"900 K": 24}, "undoped_seebeck_coefficient_with_scattering_by_density_of_states_microvolt_per_K": {"900 K": 113}, "undoped_seebeck_coefficient_by_axis_microvolt_per_K": {"a": {"900 K": 246}, "b": {"900 K": -210}, "c": {"900 K": -520}}, "undoped_conductivity_over_relaxation_time_1e18_per_ohm_m_s": {"900 K": 5.7e-05}, "undoped_conductivity_over_relaxation_time_by_axis_1e18_per_ohm_m_s": {"a": {"900 K": 9.5e-05}, "b": {"900 K": 6.3e-05}, "c": {"900 K": 1.2e-05}}, "undoped_carriers_of_each_sign_per_cm3": {"900 K": 2400000000000000.0}, "fermi_level_above_the_conduction_band_bottom_eV": {"300 K": [-0.1, -0.04, 0.03, 0.17], "600 K": [-0.27, -0.15, -0.02, 0.15], "900 K": [-0.46, -0.28, -0.1, 0.13]}, "conductivity_mass_in_electron_masses": {"300 K": [1.5, 1.6, 1.7, 2.3], "600 K": [2.0, 2.0, 2.1, 2.6], "900 K": [2.4, 2.4, 2.5, 3.0]}, "seebeck_mass_in_electron_masses": {"300 K": [1.5, 1.6, 1.7, 2.1], "600 K": [1.8, 1.8, 1.9, 1.8], "900 K": [1.7, 1.7, 1.7, 1.5]}, "highest_power_factor_over_relaxation_time_1e10_W_per_m_K2_s": {"300 K": 5.7, "600 K": 13, "900 K": 17}, "doping_at_that_power_factor_per_cm3": {"300 K": 3e+20, "600 K": 4e+20, "900 K": 5e+20}, "seebeck_coefficient_at_that_power_factor_microvolt_per_K": {"300 K": -119, "600 K": -157, "900 K": -182}, "gap_of_these_bands_eV": 1.85}, "structure": {"cell": {"a": 5.672, "b": 5.939, "c": 9.637}, "sites": [["Al", "1a", 0, 0, 0], ["Al", "1f", 0.5, 0, 0.5], ["P", "1b", 0.5, 0, 0], ["P", "1h", 0.5, 0.5, 0.5], ["Se", "4u", 0.275, 0.2716, 0.3749], ["S", "4u", 0.2748, 0.1989, 0.8847]], "relaxed_in": "r²SCAN+rVV10", "starting_structure": "a calculated one, made by putting other elements into a structure from the Materials Project or the Crystallography Open Database and relaxing it with the learned potential PET-OMat"}, "ground_state": {"method": "r²SCAN+rVV10", "program": "dft", "energy_above_hull_meV_per_atom": 35, "magnetic_order": "none"}, "notes_on_the_results": {"notes": ["The bands have a gap of 1.85 eV, against a gap of 1.84 eV without spin–orbit coupling.", "Within 0.3 eV of their bottom, the conduction bands have minima at the zone-boundary point k = (0.5, 0.5, 0) (one valley) and at Γ (one valley, 0.15 eV higher). Here k is in the reciprocal axes of the conventional cell. Valleys with a barrier of under 15 meV between them count as one. Where two bands cross, the interpolation can make the crossing look like a valley.", "The sums count the calculated bands' states within 1.2 eV of the band edges, with BoltzTraP2's limit on the Fermi function's argument (fd._FD_XMAX) set to 60. For the second set, our script finds the mean squared velocity at each energy in bins of 0.005 meV, on up to eight randomly shifted k-meshes.", "BoltzTraP2 interpolated the bands from 314 k-points that symmetry leaves distinct, and misses further points near the edges by about 1 meV. The crystal's lattice planes lie up to 9.6 Å apart, so each k-point near a band edge was put on a line of 12 across the zone, at right angles to those planes. As a check, the sums were repeated with lines of half as many, and with a Fourier series that is smoother from one line to the next, each time with other random shifts. That changes the given tables of Seebeck coefficients and conductivities by 1% or less, with a coefficient's size taken as at least 86 μV/K and at most 500.", "The undoped values hang on the gap, and the coefficient above all on the assumption that electrons and holes have the same relaxation time. At 900 K they hold only for a perfect crystal, since a real one's defects can outnumber so few carriers. At 300 and 600 K so few carriers cross the gap that they aren't given.", "The remaining notes are on the crystal's structure and ground state.", "The crystal's relaxation moved far from the starting structure."]}, "run_times": {"this_property": ["r²SCAN single point, 2 runs (12 atoms): 11 s (120 k-points) and 12 s (36 k-points) on 4 vCPUs (AMD EPYC).", "r²SCAN single point with band energies, 2 runs (12 atoms, 36 k-points): 17 s (bands at 26 k-points) and 22 s (bands at 67 k-points) on 4 vCPUs.", "r²SCAN+SOC single point with band energies, 2 runs (12 atoms, 36 k-points): 17 s (bands at 30 k-points) and 79 s (bands at 134 k-points) on 16 vCPUs (AMD EPYC).", "r²SCAN+SOC single point with band energies (12 atoms, 36 k-points, bands at 4 k-points): 3 s on one H100 GPU.", "r²SCAN+SOC single point with band energies (12 atoms, 36 k-points, bands at 192 k-points): 91 s on 16 vCPUs (Intel Xeon).", "BoltzTraP2, band interpolation and Boltzmann transport, 3 runs (12 atoms, 16 bands): from 12 s to 12 s (both of those: 314 irreducible k-points) on 4 vCPUs (Intel Xeon), summing to 36 s.", "BoltzTraP2, band interpolation and search for valleys (12 atoms, 16 bands, 128 irreducible k-points): 2 s on 4 vCPUs (AMD EPYC).", "Together these used 57 vCPU-minutes and 3 s of an H100."]}}